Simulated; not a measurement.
{"formula": "InNpO4(OH)2", "space_group": "P-1", "property": "Bader charges", "method": {"name": "r²SCAN, with Bader's analysis of the density", "program": "our DFT code", "known_error": "In our tests on over 100 crystals, our DFT code's and VASP's mean charges of an element differed by 0.01 e in the median, and by about 0.3 e at most, in perchlorates, where our DFT code's match a calculation with all the electrons."}, "notes": ["Sites are numbered by element in the order of the structure's list, and are given only where an element's atoms differ by 0.05 e or more.", "A Bader charge is not an oxidation state: in a salt it's usually smaller, and in an alloy it also counts how the atoms share the space.", "Our own script averages the atoms' charges, and gives any maximum of the density on a bond between two like atoms of a non-metal or metalloid to those atoms.", "The values leave out spin–orbit coupling.", "The remaining notes are on the crystal's structure and ground state.", "Where empty 5f levels set the gap, that in r²SCAN can be far narrower than a hybrid functional's, and we haven't tested it against measurement.", "With spin–orbit coupling a gap in r²SCAN is usually too narrow, so it needn't be nearer the real one than the gap without."], "values": {"mean_charges_e": {"In": 2.07, "Np": 3.0, "O": -1.05, "H": 0.61}, "charges_of_unlike_sites_e": {"O1": -1.21, "O2": -0.97, "O3": -0.96}, "mean_basin_volumes_Å3": {"In": 11.7, "Np": 13.5, "O": 14.5, "H": 2.3}}, "structure": {"cell": {"a": 5.058, "b": 5.182, "c": 5.702, "alpha": 63.04, "beta": 67.53, "gamma": 64.31}, "sites": [["In", "1a", 0, 0, 0], ["Np", "1h", 0.5, 0.5, 0.5], ["O", "2i", 0.0783, 0.7576, 0.7574], ["O", "2i", 0.2665, 0.5828, 0.2667], ["O", "2i", 0.396, 0.1388, 0.7312], ["H", "2i", 0.1066, 0.2603, 0.2381]], "relaxed_in": "r²SCAN", "starting_structure": "a calculated one from the Alexandria database"}, "ground_state": {"method": "r²SCAN", "program": "our DFT code", "energy_above_hull_meV_per_atom": 63, "magnetic_order": "none"}, "run_times": {"this_property": ["Our DFT code, r²SCAN single point with Bader charges (10 atoms, 336 k-points): 5 s on 16 vCPUs (AMD EPYC)."]}}